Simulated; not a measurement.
{"formula": "Rh2O3", "space_group": "Pbcn", "property": "elastic stiffness", "method": {"name": "r²SCAN, from the stresses under strains of about 1% with the atoms relaxed, at 0 K", "program": "dft", "known_error": "In our tests of r²SCAN on semiconductors and insulators without moments, the bulk modulus was typically 6% from the measured one (167 crystals), and the shear modulus 4%, mostly too high (57)."}, "notes": ["The constants are the independent ones, in Voigt's notation, with x along a and y in the plane of a and b.", "The first three moduli are a polycrystal's, as Hill's means of Reuss's and Voigt's bounds, and they give the sound speeds and the Debye temperature. The hydrostatic bulk modulus is a single crystal's, in the limit of zero pressure. The minimum conductivity is Cahill's estimate of what vibrations alone would carry in the same solid fully disordered, at high temperature, and isn't the crystal's.", "An elastically stable crystal can still have unstable vibrations.", "The remaining notes are on the crystal's structure and ground state.", "The measured crystal that matches it was made under high pressure, and may be only metastable at normal pressure."], "caution": "The crystal's structure or ground state is in some doubt; see the notes after the results.", "structure": {"cell": {"a": 7.265, "b": 5.183, "c": 5.389}, "sites": [["Rh", "8d", 0.1063, 0.2497, 0.0308], ["O", "4c", 0, 0.5511, 0.25], ["O", "8d", 0.1512, 0.1062, 0.3872]], "relaxed_in": "r²SCAN", "starting_structure": "a measured one from the Crystallography Open Database"}, "values": {"bulk_modulus_GPa": 263, "shear_modulus_GPa": 124, "young_modulus_GPa": 320, "poisson_ratio": 0.3, "elastically_stable": true, "elastic_constants_GPa": {"C11": 427, "C12": 160, "C13": 152, "C22": 424, "C23": 230, "C33": 439, "C44": 161, "C55": 110, "C66": 109}, "density_g_per_cm3": 8.31, "hydrostatic_bulk_modulus_GPa": 262, "bulk_modulus_bounds_GPa": [262, 264], "shear_modulus_bounds_GPa": [121, 126], "universal_anisotropy_index": 0.19, "bulk_over_shear_modulus": 2.13, "young_moduli_along_x_y_z_GPa": [353, 287, 302], "linear_compressibilities_along_x_y_z_per_TPa": [1.49, 1.17, 1.15], "longitudinal_sound_speed_km_per_s": 7.18, "transverse_sound_speed_km_per_s": 3.86, "mean_sound_speed_km_per_s": 4.31, "debye_temperature_K": 592, "minimum_lattice_thermal_conductivity_W_per_m_K": 1.8}, "measured": ["Measured: density 8.36 g/cm³ (II, orthorhombic Pbna, 298 K, X-ray density).", "Measured: density 8.35 g/cm³ (high-pressure orthorhombic, X-ray density)."], "ground_state": {"method": "r²SCAN", "program": "dft", "energy_above_hull_meV_per_atom": 0, "magnetic_order": "none"}, "notes_on_the_results": {"notes": ["The remaining notes are on the crystal's structure and ground state.", "In our tests on compounds of Rh, Ir, Pd, Pt or Au with oxygen or a halogen, so narrow a gap in r²SCAN was typically 45 to 65% narrower than HSE06's, which may itself be too wide."]}, "run_times": {"this_property": ["r²SCAN relaxation in a fixed cell for the elastic constants, 6 runs (20 atoms, 240 k-points, 4 steps): 27 to 29 s each on 16 vCPUs (AMD EPYC), summing to 2.7 min."]}}